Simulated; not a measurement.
{"formula": "PbAs2O4", "space_group": "P2_1/c", "property": "lattice thermal conductivity", "of": {"temperature_K": 600}, "method": {"name": "the phonons' Boltzmann equation with three-phonon, four-phonon and isotope scattering, and wave-like tunnelling between branches, on forces from r²SCAN", "program": "The DFT code, phono3py 4.13 and FourPhonon 1.3, with our own scripts for the force constants", "known_error": "In our test of r²SCAN near 300 K on 7 crystals with such strongly damped phonons, it was typically a factor of 1.4 from the measured value, and mostly too low."}, "notes": ["The conductivity is a mean over directions, for the perfect lattice as it is at 0 K, whether or not that survives to this temperature.", "The force constants were fitted to the forces in 70 randomly displaced supercells, with Born charges found by perturbation theory with r²SCAN.", "The strongest bonds set the cubic forces' share, which says little of a loosely held atom.", "The carriers' medians are weighted by the heat that each mode carries, and that of the free path needn't be the product of the other two. These medians follow whichever modes still carry the heat, so more scattering can raise them.", "Branches are counted from the lowest at each wavevector.", "The phonons' mesh has 245 wavevectors, and a listed mode's share of the heat is that of all its equivalent wavevectors together. The modes nearest Γ also stand for the longer waves that the mesh misses, so their shares, and those of the lowest frequencies, depend on the mesh. The four-phonon rates are sampled at random, so the lifetime and share of a mode that is scattered mostly that way can be far off.", "Tunnelling between branches is in the conductivity, and is left out of the shares of the heat and of the medians.", "An element's sites are numbered in the order in which the structure lists them.", "Wavevectors q are in the reciprocal axes of the conventional cell.", "The vibrations are calculated without spin–orbit coupling, which can shift them with such heavy atoms.", "The remaining notes are on the crystal's structure and ground state.", "The gap in r²SCAN is typically 20 to 30% too narrow, by our tests.", "With spin–orbit coupling a gap in r²SCAN is usually too narrow, so it needn't be nearer the real one than the gap without."], "caution": "Some of these results are doubtful; see the notes after them.", "values": {"conductivity_W_per_m_K": 0.69, "conductivity_by_axis_W_per_m_K": {"a": 0.72, "b": 0.66, "c": 0.69}, "isotopically_pure_conductivity_W_per_m_K": 0.69, "conductivity_in_100_nm_grains_W_per_m_K": 0.64, "conductivity_by_axis_within_one_100_nm_grain_W_per_m_K": {"a": 0.68, "b": 0.63, "c": 0.63}, "frequency_below_which_heat_is_carried_in_100_nm_grains_cm-1": {"50%": 29, "90%": 627}, "percent_of_heat_by_the_lowest_three_branches_in_100_nm_grains": 56, "lattice_thermal_diffusivity_mm2_per_s": 0.31, "isochoric_heat_capacity_MJ_per_m3_K": 2.22, "heat_carriers": {"median_free_path_nm": 6.2, "median_speed_km_per_s": 1.4, "median_lifetime_ps": 4.9, "percent_of_heat_capacity_that_carries_half_the_heat": 0.92}, "frequency_below_which_heat_is_carried_cm-1": {"50%": 25, "90%": 556}, "percent_of_heat_by_frequency_cm-1": {"0 to 100": 80, "100 to 200": 5, "200 to 300": 1, "300 to 400": 2, "400 to 500": 1, "500 to 600": 1, "600 to 700": 8, "over 700": 2}, "percent_of_heat_by_branch": {"1": 21, "2": 24, "3": 15, "4": 6, "5": 4, "6": 2, "7 to 84": 27}, "modes_that_carry_the_most_heat": [{"branch": 2, "at": "q = (0, 1/5, 1/7)", "equivalent_wavevectors": 4, "frequency_cm-1": 17, "speed_km_per_s": 1.7, "lifetime_ps": 18, "percent_of_heat": 3.2}, {"branch": 2, "at": "q = (1/7, 0, −1/7)", "equivalent_wavevectors": 2, "frequency_cm-1": 13, "speed_km_per_s": 1.7, "lifetime_ps": 23, "percent_of_heat": 2.4}, {"branch": 3, "at": "q = (1/7, 0, 0)", "equivalent_wavevectors": 2, "frequency_cm-1": 18, "speed_km_per_s": 2.4, "lifetime_ps": 12, "percent_of_heat": 2.3}, {"branch": 2, "at": "q = (1/7, 1/5, −1/7)", "equivalent_wavevectors": 4, "frequency_cm-1": 16, "speed_km_per_s": 1.6, "lifetime_ps": 14, "percent_of_heat": 2.1}, {"branch": 1, "at": "q = (1/7, 0, 0)", "equivalent_wavevectors": 2, "frequency_cm-1": 10, "speed_km_per_s": 1.6, "lifetime_ps": 24, "percent_of_heat": 2.1}, {"branch": 1, "at": "q = (0, 1/5, 1/7)", "equivalent_wavevectors": 4, "frequency_cm-1": 13, "speed_km_per_s": 1.4, "lifetime_ps": 16, "percent_of_heat": 1.8}, {"branch": 3, "at": "q = (0, 1/5, 0)", "equivalent_wavevectors": 2, "frequency_cm-1": 14, "speed_km_per_s": 2.1, "lifetime_ps": 16, "percent_of_heat": 1.8}, {"branch": 1, "at": "q = (1/7, 1/5, −1/7)", "equivalent_wavevectors": 4, "frequency_cm-1": 15, "speed_km_per_s": 1.4, "lifetime_ps": 14, "percent_of_heat": 1.7}], "heat_capacity_weighted_anharmonic_linewidth_percent_of_frequency": 7.3, "cubic_forces_at_classical_thermal_displacements_percent_of_harmonic": 23, "four_phonon_percent_of_heat_carrying_phonons_scattering": 26, "tunnelling_percent_of_conductivity": 44}, "structure": {"cell": {"a": 7.128, "b": 11.976, "c": 6.241, "beta": 113.54}, "sites": [["Pb", "4e", 0.0145, 0.1545, 0.0875], ["As", "4e", 0.293, 0.0843, 0.7062], ["As", "4e", 0.3765, 0.6419, 0.998], ["O", "4e", 0.1834, 0.7274, 0.8104], ["O", "4e", 0.1887, 0.1962, 0.5181], ["O", "4e", 0.2106, 0.5241, 0.9833], ["O", "4e", 0.4445, 0.5907, 0.762]], "relaxed_in": "r²SCAN", "starting_structure": "a measured one from the Crystallography Open Database"}, "ground_state": {"method": "r²SCAN", "program": "dft", "energy_above_hull_meV_per_atom": 0, "magnetic_order": "none"}, "notes_on_the_results": {"notes": ["The conductivity would be 24% higher without four-phonon scattering, and unchanged in the relaxation-time approximation.", "Our own correction for the longest sound waves, which phono3py's mesh samples poorly, gives 8% of the conductivity.", "The grains' walls are taken to scatter every phonon. The conductivity in grains includes 0.30 W/(m K) of tunnelling, which was calculated again with the walls' scattering added to the modes' widths. The values by axis within one grain include tunnelling.", "Tunnelling isn't calculated again for the mean values without four-phonon scattering and with one isotope of each element, but is held at 0.30 W/(m K).", "By the fitted force constants, the lowest optical mode at Γ is 27 cm⁻¹, with 73% of its kinetic energy on Pb and 17% on As (11% on As1); and the lowest mode of the waves that double the cell, at q = (0, 1/2, 0), is 17 cm⁻¹, with 58% of its kinetic energy on Pb, 29% on As (15% on As1 and 14% on As2) and 13% on O. Under 40 cm⁻¹ the fit can be off by tens of cm⁻¹, and can hide a weak instability. A mode can be low because its atoms are heavy, so these shares needn't show which atom is held most loosely.", "At 600 K its phonons are strongly damped. Heat then also shifts their frequencies, which is left out, and can change the value by a third or more.", "A separate calculation of its harmonic spectrum, by frozen waves, found no imaginary mode at its own wavevectors.", "The remaining notes are on the crystal's structure and ground state.", "The ground state's band edges weren't searched for again with spin–orbit coupling, so its gap with that may be too wide."]}, "run_times": {"this_property": ["Drawing of randomly displaced supercells: 3 s on 4 vCPUs (Intel Xeon).", "r²SCAN single point, 74 runs: from 9 s (84 atoms, 2 k-points) to 36 s (140 atoms, 4 k-points) on 16 vCPUs (AMD EPYC), summing to 22 min.", "r²SCAN DFPT permittivity and Born charges with their ground state (28 atoms, 18 k-points, further k-points of its own for the field's response): 39 s on 16 vCPUs (AMD EPYC).", "phono3py and FourPhonon, phonon Boltzmann transport with three-phonon scattering and randomly sampled four-phonon processes, after a fit of force constants to given forces (28 atoms, 245 three-phonon q-points): 13 min on 16 vCPUs (AMD EPYC).", "Together these used 9.6 vCPU-hours."]}}